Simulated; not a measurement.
{"formula": "Zn2VN3", "space_group": "Cmc2_1", "property": "band gap under pressure", "method": {"name": "r²SCAN, from cells of slightly less and more volume with the shape and atoms relaxed, at 0 K", "program": "dft", "known_error": "In our tests of r²SCAN on nine mostly stiff crystals without moments, the gap's dE/d ln V was on average 1.0 eV from the measured one and its dE/dP 7 meV per GPa, though a soft crystal's error per GPa can be many times that."}, "notes": ["The remaining notes are on the crystal's structure and ground state.", "The gap in r²SCAN is typically 20 to 30% too narrow, by our tests."], "caution": "Some of these results are doubtful; see the notes after them.", "structure": {"cell": {"a": 9.475, "b": 5.555, "c": 5.225}, "sites": [["Zn", "8b", 0.1665, 0.1642, 0], ["V", "4a", 0, 0.337, 0.4885], ["N", "4a", 0, 0.3548, 0.8453], ["N", "8b", 0.1524, 0.1803, 0.3869]], "relaxed_in": "r²SCAN", "starting_structure": "a calculated one from the Materials Project"}, "values": {"gap_slope_with_pressure_meV_per_GPa": -1.5, "gap_slope_with_log_volume_eV": 0.26, "least_direct_gap_slope_with_log_volume_eV": 0.31, "hydrostatic_bulk_modulus_GPa": 171}, "ground_state": {"method": "r²SCAN", "program": "dft", "energy_above_hull_meV_per_atom": 0, "band_gap_eV": 1.47, "magnetic_order": "none"}, "notes_on_the_results": {"notes": ["With 2% less and more volume (steps of 0.02 in ln V), and the shape and atoms relaxed, the pressure changes by +3.57 and −3.26 GPa, which is a bulk modulus of 171 GPa. Each 1% of volume changes a by 0.36%, b by 0.34% and c by 0.30%.", "The r²SCAN gap changes by −6 meV when squeezed and by +4 meV when stretched, so dE/d ln V is 0.26 eV and dE/dP is −1.5 meV per GPa.", "The least direct gap changes by −7 meV when squeezed and by +6 meV when stretched, so its dE/d ln V is 0.31 eV and its dE/dP is −1.8 meV per GPa.", "A slope of under 1 eV in the volume is within the method's error, so even its sign is unsure."]}, "run_times": {"this_property": ["r²SCAN relaxation in a fixed cell, 6 runs (12 atoms, 288 k-points): from 7 s (2 steps) to 19 s (5 steps) on 16 vCPUs (AMD EPYC), summing to 81 s.", "r²SCAN single point with band energies, 3 runs (12 atoms, 72 k-points, bands at 33 k-points): 10 to 11 s each on 4 vCPUs (AMD EPYC), summing to 32 s.", "Together these used 24 vCPU-minutes."]}}